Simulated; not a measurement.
{"formula": "PbMn2I6", "space_group": "C2/m", "property": "band gap", "method": {"name": "HSE06, without phonons or spin–orbit coupling, but for the values that name the coupling", "program": "dft", "known_error": "In our tests on 44 magnetic insulators of 3d metals, HSE06 missed the measured gap, mostly an edge of absorption, by 0.7 eV on average, and was usually too wide."}, "notes": ["Whether the gap is direct is judged in the zone of the magnetic cell, which is twice as large as the crystal's primitive cell and folds its bands.", "Excitations within a partly filled d shell can absorb light far below this gap.", "That is with the moments along c, and is only an estimate, since a magnet's band edges may be other states in the two methods.", "The remaining notes are on the crystal's structure and ground state.", "r²SCAN+U+rVV10 can choose the wrong magnetic order, or give one to a crystal that really has none."], "caution": "The crystal's structure or ground state is in some doubt; see the notes after the results.", "values": {"band_gap_eV": 3.3, "gap_type": "indirect", "least_direct_gap_eV": 3.44, "band_gap_with_spin_orbit_eV": 2.8, "sizes_of_the_largest_moments_within_atomic_spheres_μB": {"Mn": 4.64}}, "structure": {"cell": {"a": 18.371, "b": 4.25, "c": 8.753, "beta": 102.01}, "sites": [["Pb", "2a", 0, 0, 0], ["Mn", "4i", 0.3306, 0, 0.6588], ["I", "4i", 0.1775, 0, 0.1118], ["I", "4i", 0.1685, 0, 0.5738], ["I", "4i", 0.4934, 0, 0.7248]], "relaxed_in": "r²SCAN+U+rVV10 (U = 1.7 eV on Mn)", "starting_structure": "a guess, made by putting other elements into another crystal's structure, and relaxing or resizing it with learned potentials"}, "ground_state": {"method": "r²SCAN+U+rVV10", "program": "dft", "energy_above_hull_meV_per_atom": 15, "band_gap_eV": 2.93, "band_gap_with_spin_orbit_eV": 2.43, "magnetic_order": "antiferromagnetic"}, "notes_on_the_results": {"notes": ["The gap with spin–orbit coupling is HSE06's, less the 0.50 eV that the coupling takes from the gap in r²SCAN+U+rVV10 on this structure.", "The remaining notes are on the crystal's structure and ground state.", "The ground state's band edges weren't searched for again with spin–orbit coupling, so its gap with that may be too wide."]}, "run_times": {"this_property": ["HSE06 single point with band energies (18 atoms, 15 k-points, bands at 11 k-points, spin-polarised): 1.9 min on 32 vCPUs (Intel Xeon).", "PBEsol+U single point (18 atoms, 6 k-points, spin-polarised): 11 s on 4 vCPUs (Intel Xeon).", "HSE06 single point (18 atoms, 15 k-points, spin-polarised): 58 s on 32 vCPUs (Intel Xeon).", "Together these used 91 vCPU-minutes."]}}